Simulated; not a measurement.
{"material": "PdSb₂ on AlP(001)", "family": "metallic compounds on III–V and II–VI semiconductors", "design": {"semiconductor": "AlP", "face": "(001)", "contact": "PdSb2"}, "name": "PdSb₂ on AlP(001)", "semiconductor": "AlP", "semiconductor_face": "(001)", "contact": "PdSb2", "contact_structure": "relaxed from COD 9012347", "contact_space_group": "Pa-3", "spin": "none, so any magnetic order is left out", "terminating_element": null, "segregated_element": null, "method": "Periodic cells of alternating semiconductor and contact, each with two interfaces and its own orientation of the contact, which takes the strain. The learned potential PET-MAD chose each cell's endings and arrangement. Our DFT code then relaxed all but the semiconductor's middle in r²SCAN (PAW, 480 eV). A barrier joins r²SCAN's Fermi level to the bulk's HSE06 band edges through the electrostatic potential in that middle, with spin–orbit coupling in the valence edge. It and the interface energy are means of the cell's two interfaces. The interface energy is against the bulk semiconductor and the strained contact, whose strain energy is the learned potential's, at the chemical potentials given, which are in the middle of any range that is left free, and against the pure element for any added atoms. That with no reservoir has each cell at the potentials that favour it least, of those that the two crystals allow. A relaxation has settled once its forces are under 0.12 eV/Å and the next step promises under 0.03 eV, or once they are under 0.35 eV/Å and two steps have gained under 0.03 eV.", "check_against_measurements": {"summary": "This method failed its comparison with measurements on such contacts. Against 47 published barriers of cleanly laid contacts on III–V crystals, nearly all pure metals and two on an antimony-covered face, it was 0.30 eV off (root mean square), and 0.19 eV too low on average. The difference between two contacts on one crystal was 0.22 eV off, which is worse than the 0.17 eV of predicting none, though the difference between two semiconductors under one metal did beat that. These compounds, the ordered alloys and interface energies are unchecked. So these values are this method's, and aren't known to be a real contact's.", "properties": {}}, "notes": ["with one cell, the barrier is that of the arrangement found, and another search could give a different one", "every interface is clean and at 0 K; the search lets the outer 3 to 4 Å of each crystal mix, which for a reactive metal can take up most or all of the contact, as that may be only 11 Å thick", "the search is short and can miss the lowest arrangement, and the barriers have no image lowering or band bending", "the k-mesh is shifted to leave out the zone's centre, so states at a band's very edge aren't sampled; a negative barrier means that the Fermi level lies in the band, and its size is rough", "VASP supplied the band edges' small steps from the k-mesh to the true extrema, and the spin–orbit shift"], "electron_barrier_eV": 0.93, "hole_barrier_eV": 1.33, "hse06_band_gap_eV": 2.26, "interface_energy_J_per_m2": 0.98, "interface_energy_with_no_reservoir_J_per_m2": 1.63, "values_are": "means over the cells", "cells_without_a_result": 0, "barrier_standard_error_eV": 0.14, "barrier_standard_error_is": "from the 0.14 eV by which such a contact's cells usually scatter", "chemical_potentials_against_the_elements_eV": {"Al": -0.75, "P": -0.75, "Pd": -0.52, "Sb": -0.26}, "cells": [{"contact_face": "(100)", "contact_strains_percent": [-6.2, -6.2], "area_angstrom2": 74.9, "formula": "Al44P40Pd22Sb32", "electron_barrier_eV": 0.93, "hole_barrier_eV": 1.33, "interface_energy_J_per_m2": 0.98, "k_mesh": [4, 4, 1], "largest_force_eV_per_angstrom": 0.099, "relaxation_settled": true, "thickest_mixed_layer_angstrom": 0.0, "contact_atoms": 54, "contact_atoms_over_3.6_angstrom_from_the_semiconductors": 36, "structure_from_the_learned_potential": {"lattice_angstrom": [[3.869, 7.738, 0.0], [-7.738, 3.869, 0.0], [3.188, -0.439, 38.591]], "species": ["Sb", "Sb", "Sb", "Sb", "Sb", "Sb", "Sb", "Pd", "Sb", "Pd", "Pd", "Pd", "Pd", "Al", "Al", "Al", "Al", "Al", "P", "P", "P", "P", "P", "Al", "Al", "Al", "Al", "Al", "P", "P", "P", "P", "P", "Al", "Al", "Al", "Al", "Al", "P", "P", "P", "P", "P", "Al", "Al", "Al", "Al", "Al", "P", "P", "P", "P", "P", "Al", "Al", "Al", "Al", "Al", "P", "P", "P", "P", "P", "Al", "Al", "Al", "Al", "Al", "P", "P", "P", "P", "P", "Al", "Al", "Al", "Al", "Al", "P", "P", "P", "P", "P", "Al", "Al", "Al", "Al", "Al", "P", "P", "P", "P", "P", "Al", "Al", "Al", "Pd", "Al", "Pd", "Pd", "Pd", "Pd", "Sb", "Sb", "Sb", "Sb", "Sb", "Sb", "Sb", "Sb", "Pd", "Pd", "Pd", "Pd", "Sb", "Sb", "Sb", "Sb", "Sb", "Sb", "Sb", "Sb", "Pd", "Pd", "Pd", "Pd", "Sb", "Sb", "Sb", "Sb", "Sb", "Sb", "Sb", "Sb", "Pd", "Pd", "Pd", "Pd"], "cartesian_positions_angstrom": [[1.187, 4.396, -15.729], [-1.118, 6.791, -15.654], [-4.434, 2.44, -15.598], [-0.08, 0.809, -15.243], [-4.681, 6.062, -14.211], [-3.131, 9.126, -14.06], [-1.762, 4.012, -13.59], [-5.877, 3.733, -13.552], [1.872, 7.38, -13.276], [2.107, 4.571, -13.272], [-2.242, 6.746, -13.24], [-3.585, 1.912, -13.085], [-5.836, 5.952, -11.842], [-0.541, 7.645, -11.721], [0.166, 3.954, -11.716], [-7.58, 3.899, -11.685], [-4.075, 3.953, -11.721], [-3.865, 7.705, -11.519], [-0.061, 9.656, -10.408], [0.02, 5.837, -10.27], [-0.044, 1.978, -10.274], [-3.823, 9.708, -10.258], [-3.844, 5.746, -10.148], [-2.011, 1.923, -8.96], [-1.923, 9.676, -8.891], [1.96, 5.84, -8.906], [-5.845, 5.809, -8.86], [-1.865, 5.78, -8.843], [1.933, 3.898, -7.537], [1.932, 7.762, -7.545], [-1.918, 7.741, -7.521], [-1.943, 3.828, -7.535], [-5.806, 3.864, -7.515], [0.009, 7.741, -6.147], [-3.873, 3.87, -6.15], [-3.869, 7.741, -6.158], [-0.005, 0.002, -6.154], [0.002, 3.864, -6.157], [0.0, 9.673, -4.788], [-3.869, 5.804, -4.788], [-3.869, 9.673, -4.788], [0.0, 1.935, -4.788], [0.0, 5.804, -4.788], [1.935, 5.804, -3.42], [-1.935, 1.935, -3.42], [-1.935, 5.804, -3.42], [-1.935, 9.673, -3.42], [-5.804, 5.804, -3.42], [1.935, 7.738, -2.052], [-1.935, 3.869, -2.052], [-1.935, 7.738, -2.052], [-5.804, 3.869, -2.052], [1.935, 3.869, -2.052], [-3.869, 7.738, -0.684], [0.0, 0.0, -0.684], [0.0, 3.869, -0.684], [0.0, 7.738, -0.684], [-3.869, 3.869, -0.684], [-3.869, 9.673, 0.684], [0.0, 1.935, 0.684], [0.0, 5.804, 0.684], [-3.869, 1.935, 0.684], [-3.869, 5.804, 0.684], [-1.935, 5.804, 2.052], [-1.935, 9.673, 2.052], [-5.804, 5.804, 2.052], [1.935, 5.804, 2.052], [-1.935, 1.935, 2.052], [-1.935, 7.738, 3.42], [-5.804, 3.869, 3.42], [1.935, 3.869, 3.42], [1.935, 7.738, 3.42], [-1.935, 3.869, 3.42], [0.0, 3.869, 4.788], [0.0, 7.738, 4.788], [-3.869, 3.869, 4.788], [-3.869, 7.738, 4.788], [0.0, 0.0, 4.788], [0.031, 5.808, 6.16], [-3.902, 1.92, 6.171], [-3.879, 5.815, 6.157], [-3.806, 9.674, 6.164], [-0.048, 1.931, 6.162], [2.003, 5.815, 7.49], [-5.845, 5.767, 7.499], [-1.918, 5.794, 7.5], [-1.992, 1.912, 7.545], [-1.915, 9.719, 7.62], [-5.79, 7.743, 8.848], [-2.067, 3.876, 8.838], [1.999, 7.692, 8.93], [-1.881, 7.721, 8.978], [-5.752, 3.934, 8.976], [-3.9, 6.901, 10.061], [-0.104, 3.84, 10.086], [0.134, 7.179, 10.289], [-3.849, 4.388, 10.336], [0.068, 0.154, 10.365], [2.027, 4.166, 11.478], [-2.046, 7.708, 11.483], [-0.122, 2.109, 11.878], [-0.337, 5.498, 12.017], [-3.742, 9.645, 12.223], [-5.22, 5.532, 12.278], [-2.315, 3.683, 12.374], [1.498, 8.393, 12.504], [-4.818, 2.537, 13.896], [1.123, 4.434, 14.01], [-1.502, 7.007, 13.964], [0.286, 1.037, 14.316], [-3.419, 10.18, 14.975], [-1.448, 4.497, 14.866], [0.495, 8.356, 15.044], [-5.326, 6.283, 15.066], [-1.512, 2.154, 16.129], [-3.378, 7.77, 15.965], [-3.907, 4.307, 15.976], [1.877, 6.342, 16.001], [-2.957, 11.149, 17.467], [-0.996, 5.377, 17.409], [-0.457, 8.768, 17.515], [1.568, 2.938, 17.562], [-2.442, 7.309, 18.45], [-0.477, 1.548, 18.503], [-4.365, 3.475, 18.493], [1.43, 5.384, 18.494], [-1.897, 3.55, 19.438], [-3.838, 9.295, 19.427], [-4.43, 5.887, 19.633], [1.414, 7.826, 19.438], [-4.66, 2.562, 21.014], [0.9, 4.547, 21.046], [0.512, 1.066, 20.935], [-1.491, 6.87, 20.934], [-3.286, 10.235, 21.828], [-1.624, 4.419, 21.959], [0.587, 8.275, 21.917], [-5.449, 6.462, 22.147]]}, "structure_relaxed_in_r2scan": {"lattice_angstrom": [[3.869, 7.738, 0.0], [-7.738, 3.869, 0.0], [3.095, -0.449, 38.57]], "species": ["Sb", "Sb", "Sb", "Sb", "Sb", "Sb", "Sb", "Pd", "Sb", "Pd", "Pd", "Pd", "Pd", "Al", "Al", "Al", "Al", "Al", "P", "P", "P", "P", "P", "Al", "Al", "Al", "Al", "Al", "P", "P", "P", "P", "P", "Al", "Al", "Al", "Al", "Al", "P", "P", "P", "P", "P", "Al", "Al", "Al", "Al", "Al", "P", "P", "P", "P", "P", "Al", "Al", "Al", "Al", "Al", "P", "P", "P", "P", "P", "Al", "Al", "Al", "Al", "Al", "P", "P", "P", "P", "P", "Al", "Al", "Al", "Al", "Al", "P", "P", "P", "P", "P", "Al", "Al", "Al", "Al", "Al", "P", "P", "P", "P", "P", "Al", "Al", "Al", "Pd", "Al", "Pd", "Pd", "Pd", "Pd", "Sb", "Sb", "Sb", "Sb", "Sb", "Sb", "Sb", "Sb", "Pd", "Pd", "Pd", "Pd", "Sb", "Sb", "Sb", "Sb", "Sb", "Sb", "Sb", "Sb", "Pd", "Pd", "Pd", "Pd", "Sb", "Sb", "Sb", "Sb", "Sb", "Sb", "Sb", "Sb", "Pd", "Pd", "Pd", "Pd"], "cartesian_positions_angstrom": [[1.279, 4.358, -15.798], [-1.041, 6.787, -15.702], [-4.456, 2.471, -15.62], [-0.166, 0.831, -15.172], [-4.712, 6.07, -14.24], [-3.114, 9.145, -14.122], [-1.769, 4.033, -13.534], [-5.89, 3.741, -13.57], [1.875, 7.359, -13.191], [2.103, 4.598, -13.317], [-2.245, 6.781, -13.295], [-3.68, 1.902, -13.056], [-5.856, 5.95, -11.872], [-0.564, 7.621, -11.704], [0.212, 3.978, -11.7], [-7.564, 3.897, -11.64], [-4.067, 3.989, -11.725], [-3.865, 7.684, -11.544], [-0.052, 9.664, -10.426], [0.012, 5.836, -10.247], [-0.008, 1.983, -10.26], [-3.813, 9.688, -10.259], [-3.856, 5.754, -10.14], [-1.999, 1.93, -8.99], [-1.912, 9.678, -8.908], [1.969, 5.847, -8.912], [-5.835, 5.807, -8.832], [-1.882, 5.78, -8.845], [1.939, 3.906, -7.523], [1.939, 7.776, -7.546], [-1.916, 7.745, -7.522], [-1.94, 3.824, -7.536], [-5.8, 3.854, -7.504], [0.012, 7.741, -6.16], [-3.864, 3.868, -6.154], [-3.861, 7.744, -6.162], [-0.004, -0.0, -6.16], [-0.0, 3.864, -6.164], [0.0, 9.673, -4.788], [-3.869, 5.804, -4.788], [-3.869, 9.673, -4.788], [0.0, 1.935, -4.788], [0.0, 5.804, -4.788], [1.935, 5.804, -3.42], [-1.935, 1.935, -3.42], [-1.935, 5.804, -3.42], [-1.935, 9.673, -3.42], [-5.804, 5.804, -3.42], [1.935, 7.738, -2.052], [-1.935, 3.869, -2.052], [-1.935, 7.738, -2.052], [-5.804, 3.869, -2.052], [1.935, 3.869, -2.052], [-3.869, 7.738, -0.684], [0.0, 0.0, -0.684], [0.0, 3.869, -0.684], [0.0, 7.738, -0.684], [-3.869, 3.869, -0.684], [-3.869, 9.673, 0.684], [0.0, 1.935, 0.684], [0.0, 5.804, 0.684], [-3.869, 1.935, 0.684], [-3.869, 5.804, 0.684], [-1.935, 5.804, 2.052], [-1.935, 9.673, 2.052], [-5.804, 5.804, 2.052], [1.935, 5.804, 2.052], [-1.935, 1.935, 2.052], [-1.935, 7.738, 3.42], [-5.804, 3.869, 3.42], [1.935, 3.869, 3.42], [1.935, 7.738, 3.42], [-1.935, 3.869, 3.42], [0.0, 3.869, 4.788], [0.0, 7.738, 4.788], [-3.869, 3.869, 4.788], [-3.869, 7.738, 4.788], [0.0, 0.0, 4.788], [0.042, 5.803, 6.157], [-3.899, 1.92, 6.164], [-3.874, 5.815, 6.155], [-3.804, 9.677, 6.156], [-0.024, 1.938, 6.155], [2.014, 5.806, 7.494], [-5.831, 5.782, 7.521], [-1.914, 5.784, 7.503], [-1.973, 1.904, 7.521], [-1.913, 9.724, 7.62], [-5.755, 7.754, 8.879], [-2.035, 3.856, 8.823], [2.021, 7.686, 8.892], [-1.888, 7.716, 8.96], [-5.751, 3.945, 8.979], [-3.869, 6.908, 10.126], [-0.093, 3.8, 10.098], [0.143, 7.242, 10.224], [-3.827, 4.36, 10.312], [0.058, 0.207, 10.355], [2.01, 4.139, 11.5], [-1.993, 7.777, 11.479], [-0.088, 2.103, 11.908], [-0.283, 5.586, 11.967], [-3.742, 9.666, 12.241], [-5.178, 5.503, 12.307], [-2.235, 3.71, 12.339], [1.423, 8.418, 12.484], [-4.84, 2.508, 13.881], [1.085, 4.373, 13.992], [-1.511, 6.965, 13.952], [0.314, 1.072, 14.34], [-3.421, 10.196, 14.985], [-1.482, 4.462, 14.87], [0.466, 8.332, 15.046], [-5.295, 6.271, 15.091], [-1.51, 2.083, 16.137], [-3.348, 7.778, 15.943], [-3.909, 4.274, 15.969], [1.868, 6.31, 15.961], [-2.968, 11.107, 17.482], [-1.012, 5.366, 17.374], [-0.468, 8.768, 17.505], [1.561, 2.906, 17.558], [-2.43, 7.299, 18.43], [-0.469, 1.514, 18.497], [-4.369, 3.472, 18.47], [1.428, 5.362, 18.446], [-1.88, 3.528, 19.363], [-3.836, 9.262, 19.432], [-4.418, 5.882, 19.595], [1.401, 7.799, 19.365], [-4.604, 2.621, 21.011], [0.911, 4.527, 20.982], [0.446, 1.076, 20.966], [-1.492, 6.876, 20.884], [-3.254, 10.235, 21.826], [-1.615, 4.428, 21.865], [0.58, 8.263, 21.836], [-5.456, 6.442, 22.054]]}}], "notes_on_the_results": {"notes": ["the search could add or remove atoms at the chemical potentials given, as if from a reservoir, and the interface energy includes what that gained; had the two crystals been their only source, with pure elements left over, the same cells would give 1.63 J/m², or less if those elements reacted in turn"]}, "run_times": ["structure search with the learned potential PET-MAD (138 atoms): 680 s on 16 vCPUs (AMD EPYC).", "r²SCAN relaxation in our DFT code (138 atoms): 130 s on 16 vCPUs (AMD EPYC).", "r²SCAN single point in our DFT code (138 atoms): 943 s on 16 vCPUs (AMD EPYC)."]}